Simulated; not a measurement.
{"formula": "ScHf2Pd2", "space_group": "P4/mbm", "property": "orbital make-up of the electronic states", "method": {"name": "r²SCAN, with Löwdin's projections of the states", "program": "our DFT code", "known_error": "In our tests on 61 crystals, our DFT code and VASP agreed within 0.05 eV on a centre and 1 point on a share nine times in ten, but another choice of orbitals often changes a share by 10 to 60% of itself, and typically moves a centre by 0.1 eV, or by 0.3 for an early metal's d and 0.7 for a metal's p."}, "notes": ["Our DFT code projects the states on free atoms' orbitals, made orthogonal by Löwdin's method, and our own script averages over energy, so counts and shares are approximate.", "A shell's centre is the mean energy of the middle 80% of its filled states, over all its element's atoms, and its marks are the means around their 10% and 90% points. Its count includes its share of the bonds, so a formally empty shell has one too.", "Energies are from the Fermi level, and states are counted down to −12 eV, or −17 for Sc 3d and Hf 5d. A shell may have gaps between its marks, so its centre is a mean and needn't be a level. Weight in a distant band can pull a mark far out, and the centre too.", "Densities of states are of both spins, and are converged to about 5%, except beside narrow peaks and in dips. Those at the Fermi level are averaged over about 0.1 eV, so beside a steep edge they take in its tail.", "The rest of the states lies in shells that aren't named, such as most elements' outer s, or in no orbital, as between the atoms. Most metals' empty p shells aren't projected on, so their neighbours' counts and shares take in part of that weight.", "The d shell of Sc is wide enough to take in part of the neighbours' states, so its weight in the filled states and at the Fermi level can be too high.", "These states are calculated without spin–orbit coupling, which would split Hf 5d."], "values": {"filled_shells": {"Sc 3d": {"electrons_per_atom": 1.7, "centre_eV": -1.35, "lower_mark_eV": -4.3, "upper_mark_eV": -0.1}, "Hf 5d": {"electrons_per_atom": 3.0, "centre_eV": -2.15, "lower_mark_eV": -4.8, "upper_mark_eV": -0.3}, "Pd 4d": {"electrons_per_atom": 9.1, "centre_eV": -4.0, "lower_mark_eV": -5.0, "upper_mark_eV": -2.8}}, "states_at_the_fermi_level_per_eV_per_atom": 0.83, "mean_states_per_eV_per_atom_in_ranges_from_the_fermi_level": {"−1.5 to 0 eV": 0.73, "−0.3 to 0 eV": 1.0, "0 to 0.3 eV": 0.87, "0 to 1.5 eV": 1.03}, "shares_at_the_fermi_level_percent": {"Hf 5d": 47, "Sc 3d": 28, "Pd 4d": 8, "the rest": 17}, "states_at_the_fermi_level_per_eV_per_atom_of_its_element": {"Sc 3d": 1.17, "Hf 5d": 0.96, "Pd 4d": 0.16}}, "structure": {"cell": {"a": 7.666, "c": 3.303}, "sites": [["Sc", "2a", 0, 0, 0], ["Hf", "4h", 0.1681, 0.6681, 0.5], ["Pd", "4g", 0.371, 0.871, 0]], "relaxed_in": "r²SCAN", "starting_structure": "a calculated one from the Alexandria database"}, "ground_state": {"method": "r²SCAN", "program": "our DFT code", "energy_above_hull_meV_per_atom": 118, "magnetic_order": "none"}, "notes_on_the_results": {"notes": ["Within 1.5 eV of the Fermi level the density of states, per eV and atom and averaged over about 0.1 eV, is highest (1.60) at +1.05 eV. Within 1.5 eV of the Fermi level it is lowest (0.35) at −1.15 eV."]}, "run_times": {"this_property": ["Our DFT code, r²SCAN single point with density of states (10 atoms, 275 k-points, 1,620-point k-mesh for the density of states): 13 s on 16 vCPUs (AMD EPYC)."]}}